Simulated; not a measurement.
{"material": "amorphous Si₀.₉Mg₀.₁O₁.₉ on monolayer WS₂", "family": "amorphous insulators on monolayer channels", "design": {"channel": "WS2", "host": "Si", "guest": "Mg", "share": 0.1, "nitrogen": 0}, "what": "band alignment of amorphous Si₀.₉Mg₀.₁O₁.₉ and monolayer WS₂, as the mean of 16 stacks", "method": "A stack is periodic, with one perfect trigonal prismatic sheet of 12 formula units between the two faces of a film of the insulator. The film was melted and quenched alone by the learned potential PET-MAD, with every mass set to 25 u, and four hydrogens on each face, which extra anions balance (two H₂O in an oxide). Restraints kept it within 21 Å, the anions apart, and each hydrogen on an anion near its face. That potential, with D3's dispersion, laid the sheet on the film and set the stack's height. Then r²SCAN+rVV10 relaxed its atoms for up to about eight steps at Γ, and r²SCAN at one other k-point lined up the sheet and the film's middle by the potentials at their atoms. The insulator's edges are medians over 6 cells of the glass alone, which PET-MAD quenched and r²SCAN relaxed. They are from PBE0 with 1/ε∞ of exact exchange, in one snapshot of PET-MAD's zero-point and 300 K vibrations. The sheet is cut from the 2H crystal, as r²SCAN+rVV10 relaxes that. Its edges are the free sheet's in HSE06, each moved as spin–orbit coupling moves r²SCAN's. The code is our DFT code, but for the crystal, the spin–orbit shifts and the glass's ε∞, which are VASP's. The optical permittivity is from r²SCAN in VASP.", "check_against_measurements": {"summary": "This method failed its check, against 20 barriers for holes by photoemission on MoS₂ and WS₂ of one or more layers. A change of insulator was 1.31 eV off (root mean square), where 0.5 was allowed and predicting no change gives 1.28. The values were 1.0 eV off, and the worst, one each of TiO₂ and ZnO, 2.5 eV. Three changes of channel on silica were 0.95 eV off, against 0.57. Six conduction edges by internal photoemission were from 0.4 eV too low to 1.4 eV too high. These figures are from before hydrogen was tethered to the anions in the melt. The channel's gap, which the barrier for electrons subtracts, is unchecked, as are the density, the permittivity and the bonds.", "properties": {}}, "caveats": ["The barriers rest on the dipoles of the film's faces, which the potential and the assumed amount of hydrogen set, and the standard errors leave that out. The potential feels no long-range field, and nothing keeps a film unpolarised. So a stack's barriers are for the film's middle, between faces whose own can differ by 2 eV. An insulator that is grown on a sheet may meet it quite differently, and its screening of the sheet's gap isn't included.", "A stack has a gap if r²SCAN gives it over 0.3 eV at its one k-point. The others are averaged in, and the mean is unsound if they are the majority.", "By our own rule, a cell is partly crystallised if its cations' strongest Bragg peak is over half a perfect crystal's. Glassy ones have 0.15 to 0.4 of it, and some lie between.", "The hybrid's gaps of these glasses can miss those of real films by about 2 eV either way. Silica's is 9.9 eV against a measured 8.9 (Afanas'ev and Stesmans, 2000).", "The quick quench leaves defects in some films, such as molecules of water, or silicon with under four anions."], "against_photoemission": "This very pair wasn't compared. In the check's SiO₂ on monolayer WS₂, the barrier for holes is 0.97 eV above one group's measured value. In the check's SiO₂ on multilayer WS₂, the insulator's conduction edge over the channel's valence edge is 0.59 eV above one group's measured value, and the barrier for holes is 0.85 eV above one group's measured value. This design may miss by another amount.", "percent_of_stacks_with_a_gap": 100.0, "channel_gap_ev": 2.09, "values": {"electron_barrier_ev": 2.472, "hole_barrier_ev": 4.305, "insulator_gap_ev": 8.866, "density_g_cm3": 2.335, "optical_permittivity": 2.215}, "standard_errors_of_sampling": {"electron_barrier_ev": 0.173, "hole_barrier_ev": 0.224, "insulator_gap_ev": 0.204, "density_g_cm3": 0.037, "optical_permittivity": 0.021}, "standard_deviation_between_stacks_ev": 0.641, "with_the_glass_edges_from": {"r2scan": {"electron_barrier_ev": 1.357, "hole_barrier_ev": 1.73}, "hse06": {"electron_barrier_ev": 1.59, "hole_barrier_ev": 2.591}, "dielectric_dependent_pbe0_at_rest": {"electron_barrier_ev": 2.623, "hole_barrier_ev": 4.379}}, "partly_crystallised_but_counted_with_the_rest": {"stacks": "0 of 16", "cells_of_the_glass": "0 of 6"}, "estimate_for_four_sheets": {"how": "No such stack was calculated. Four free sheets' edges are placed by the potentials at their outermost sheet's atoms, in the monolayer's line-up. They are from a 6×6 k-mesh, which can widen the gap by about 0.1 eV.", "electron_barrier_ev": 2.507, "hole_barrier_ev": 4.686, "channel_gap_ev": 1.674}, "definitions": "The barrier for holes is the channel's valence edge less the insulator's, and that for electrons is the insulator's conduction edge less the channel's. By our own rule, the glass's valence edge passes over one filled level for every 20 anions, which in oxides usually puts it 0.2 to 0.7 eV under the highest, and with nitrogen can put it further. Its conduction edge passes over up to as many empty levels that are spread over fewer than ten atoms.", "run_times": ["r²SCAN and HSE06 on the channel in our DFT code, 2 runs (3 to 12 atoms): 22 to 28 s each on 16 vCPUs (AMD EPYC, Intel Xeon).", "melt, quench and vibrations of the glass with PET-MAD, 6 runs (116 atoms): 1,085 to 1,237 s each on 4 vCPUs (Intel Xeon).", "r²SCAN relaxation of the glass in our DFT code, 6 runs (116 atoms): 180 to 485 s each on 16 vCPUs (AMD EPYC, Intel Xeon).", "levels of the glass in our DFT code, once with HSE06 and twice with dielectric-dependent PBE0, 6 runs (116 atoms): 208 to 313 s each on 16 vCPUs (AMD EPYC).", "melt and quench of the film with PET-MAD, 16 runs (140 atoms): 2,086 to 3,187 s each on 4 vCPUs (AMD EPYC).", "relaxation of the sheet on the film with PET-MAD and D3, 16 runs (176 atoms): 417 to 777 s each on 4 vCPUs (AMD EPYC).", "r²SCAN+rVV10 relaxation of the stack in our DFT code, 16 runs (176 atoms): 68 to 147 s each on 16 vCPUs (AMD EPYC, Intel Xeon)."]}